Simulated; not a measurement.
{"reaction": "GeI4 + HF → GeFI3 + HI", "what": "Exchange of I in germanium tetraiodide with HF, in the gas", "about": "Each species is calculated as one uncharged molecule in vacuum, in its lowest form found, whatever its form in a real solid, liquid or vapour. Molecules are chosen to fill series, and some have never been made.", "series": ["Exchange of I in MI4 with HF, in the gas", "Exchange of X in GeX4 with HF, in the gas", "Exchange of I in GeI4 with a co-reactant, in the gas"], "method": {"program": "The DFT code, in Gaussian basis sets, with all electrons and scalar relativity (X2C).", "structures": "Shapes, conformers and spins were searched with the learned potential OrbMol-v2. The lowest few of each spin were then relaxed in PBE0-D3(BJ), which also gave the harmonic vibrations. That used x2c-TZVPPall on C and H, and the energies' basis on other atoms.", "energies": "Single points on those structures, each with a search for lower electronic states, in x2c-TZVPPall (quadruple zeta from K on) with added diffuse functions, and with no counterpoise correction. Open shells are unrestricted, and so is a singlet where that lowers it. Each species has the spin that is lowest in ωB97M-V, which is the main method. ωB97M(2) is a double hybrid.", "CCSD(T)": "On restricted Hartree–Fock orbitals, in x2c-TZVPPall, plus MP2's change on going to x2c-QZVPPall with added diffuse functions. Hf to Hg instead have cc-pwCVTZ-PP and cc-pwCVQZ-PP, with core potentials. The valence is correlated, with any shells just under it, and the rest is frozen. It isn't extrapolated to a complete basis.", "thermal_terms": "An ideal gas at 1 bar, of rigid rotors with PBE0-D3(BJ)'s unscaled harmonic vibrations. The entropy of modes under about 100 cm⁻¹ is damped by Grimme's formula. Only one conformer counts, so entropies and free energies of floppy molecules are rough. All the methods share these terms, and the spin–orbit shift.", "charges_and_bond_orders": "Intrinsic charges and spin populations come from the DFT code's own form of intrinsic atomic orbitals, and bond orders are Wiberg–Mayer indices in similar orbitals.", "spin_orbit_coupling": "Its shift is that of self-consistent two-component PBE0, in a triple-zeta basis with spin–orbit core potentials on heavy atoms. A light degenerate radical has its first-order lowering instead, and a free F, Cl or Br atom has its hydride's shift plus that lowering (an atom's from the DFT code's built-in PBE atom)."}, "check_against_measurements": "On 30 measured exchange enthalpies (nearly all the mean, per ligand, of replacing all of a centre's halides, methyls or hydrides with HF or water), ωB97M-V is off by a mean of 5 kJ/mol (11%), and passes the marks that were set beforehand. Its changes between like molecules are 19% off, and 58 of the 58 clear ones have the right sign. The other methods' mean errors are PBE0-D3(BJ) 15% on 32, r²SCAN-D4 10% on 32, ωB97M(2) 9.7%, CCSD(T) 7.6%. Cases that the two ωB97M functionals were probably fitted to don't count for those.", "check_of_the_search": "Of 139 random reactions that were searched again, with 2.5 times the effort and other random starts, 0 of 263 species and 2 of 32 saddles came out over 4 kJ/mol lower. The largest fall in a barrier was 41 kJ/mol (13%). The reaction enthalpies moved by a mean of 0.1 kJ/mol (0.04%). That leaves out 1 whose repeat hadn't ended.", "products_less_reactants": {"enthalpy_at_298_K_kJ_per_mol": {"ωB97M-V": 19.5, "PBE0-D3(BJ)": 33.4, "r²SCAN-D4": 15.7, "ωB97M(2)": 24.0, "CCSD(T)": 28.9}, "agreement": "The 5 values agree on its sign. They span 18 kJ/mol, or 91% of ωB97M-V's.", "its_parts_kJ_per_mol": {"ωB97M-V electronic energy": 25.8, "spin–orbit shift": 2.5, "PBE0-D3(BJ) zero-point energy": -6.6, "heating to 298 K": -2.2}, "PBE0-D3(BJ)_entropy_at_298_K_J_per_mol_K": 21, "ωB97M-V_Gibbs_energy_at_1_bar_kJ_per_mol": {"298 K": 13, "500 K": 8, "700 K": 1}, "D3(BJ)_dispersion's_part_of_PBE0's_value_kJ_per_mol": 9.5}, "barrier": {"path": "One step, in the reactant's spin, in which one molecule of the co-reactant binds to the centre, and passes a hydrogen to the leaving ligand's donor atom. No other mechanism was searched, and one may be faster. Any complex of the two reactants isn't calculated here. Where a Lewis acid meets a base such as NH3 or H2O, the barrier from their complex can be higher by 100 kJ/mol or more.", "search": "It's the lowest found in 16 tries with the learned potential OrbMol-v2, refined in PBE0-D3(BJ). It was followed downhill to both sides in PBE0-D3(BJ) too.", "check_against_measurements": "This kind of step is unchecked, as the check had no such case. A check on 9 measured activation energies (of β-hydride elimination from alkyls of B, Al and Ga, and of the decay of SiH4, Si2H6 and GeH4) missed its marks, as only 5 gave a saddle in PBE0. With ωB97M-V added for such saddles, 9 of the same cases give one, and ωB97M-V is off by a mean of 10 kJ/mol (6.3%), and most on Si2H6, whose saddle lies under its products. Its changes between like molecules are 83% off, and too few are clear for a verdict.", "from_the_separate_reactants_to_the_saddle_without_tunnelling": {"enthalpy_at_298_K_kJ_per_mol": {"ωB97M-V": 122.3, "PBE0-D3(BJ)": 118.9, "r²SCAN-D4": 105.8, "ωB97M(2)": 130.2, "CCSD(T)": 137.0}, "agreement": "The 5 values agree on its sign. They span 31 kJ/mol, or 26% of ωB97M-V's.", "its_parts_kJ_per_mol": {"ωB97M-V electronic energy": 132.4, "spin–orbit shift": -1.8, "PBE0-D3(BJ) zero-point energy": -3.4, "heating to 298 K": -4.9}, "PBE0-D3(BJ)_entropy_at_298_K_J_per_mol_K": -127, "ωB97M-V_Gibbs_energy_at_1_bar_kJ_per_mol": {"298 K": 160, "500 K": 187, "700 K": 213}, "D3(BJ)_dispersion's_part_of_PBE0's_value_kJ_per_mol": -5.6}, "saddle_in_PBE0-D3(BJ)": {"imaginary_wavenumber_cm⁻¹": 245, "breaking": [{"bond": "F–H", "length_Å": 1.076, "order": 0.42}, {"bond": "Ge–I", "length_Å": 3.125, "order": 0.34}], "forming": [{"bond": "I–H", "length_Å": 1.96, "order": 0.44}, {"bond": "Ge–F", "length_Å": 1.993, "order": 0.33}], "moving_hydrogen's_intrinsic_charge_e": 0.33, "centre's_intrinsic_charge_e": 0.58, "atoms_Å": "Ge 0.000 0.000 0.000; I 1.471 -2.001 0.209; I -0.670 0.033 -2.434; I 1.415 1.201 2.514; I -2.159 0.123 1.238; F 0.923 1.736 -0.326; H 1.286 1.871 0.677"}}, "rates": {"method": "Transition-state theory for this one path, with no tunnelling or recrossing, for a free precursor molecule in 100 Pa of the co-reactant. It's capped where the step or its reverse would outrun the collisions of hard spheres 5 Å across. Where the two bind by over about 90 kJ/mol, most of the precursor can be held as their complex, and reacts more slowly than this. It's the forward rate alone, in the high-pressure limit, so a small molecule at a reactor's pressure can be far slower, and a surface far faster. The rates aren't checked against measurements, and an error of 10 kJ/mol changes one 8-fold at 300 °C. The methods share their entropies, whose error can be tenfold too, and isn't in the spread.", "200 °C": {"log10_of_the_rate_per_s": {"ωB97M-V": -10.2, "PBE0-D3(BJ)": -9.8, "r²SCAN-D4": -8.4, "ωB97M(2)": -11.1, "CCSD(T)": -11.8}, "spread_across_methods_in_powers_of_ten": 3.4, "in_ωB97M-V": {"set_by": "the saddle", "ΔH_kJ_per_mol": 121, "log10_of_the_prefactor_of_exp(−ΔH/RT)_per_s": 3.2}}, "300 °C": {"log10_of_the_rate_per_s": {"ωB97M-V": -7.8, "PBE0-D3(BJ)": -7.5, "r²SCAN-D4": -6.3, "ωB97M(2)": -8.6, "CCSD(T)": -9.2}, "spread_across_methods_in_powers_of_ten": 2.8, "in_ωB97M-V": {"set_by": "the saddle", "ΔH_kJ_per_mol": 121, "log10_of_the_prefactor_of_exp(−ΔH/RT)_per_s": 3.2}}, "400 °C": {"log10_of_the_rate_per_s": {"ωB97M-V": -6.1, "PBE0-D3(BJ)": -5.9, "r²SCAN-D4": -4.9, "ωB97M(2)": -6.8, "CCSD(T)": -7.3}, "spread_across_methods_in_powers_of_ten": 2.4, "in_ωB97M-V": {"set_by": "the saddle", "ΔH_kJ_per_mol": 122, "log10_of_the_prefactor_of_exp(−ΔH/RT)_per_s": 3.3}}}, "species": [{"species": "GeI4", "name": "germanium tetraiodide", "formula": "GeI4", "spin": "singlet", "starts_relaxed": {"by the learned potential": 16, "by DFT, until clearly higher": 3}, "in_PBE0-D3(BJ)": {"bonds_to_the_centre": [{"ligand": "I", "count": 4, "distances_Å": {"Ge–I": 2.504}, "bond_order": 0.94, "relaxed_force_constant_N_per_m": 165, "ligand's_intrinsic_charge_e": -0.09}], "angles_degrees": {"I–Ge–I": [109, 110]}, "centre's_charge_e": {"intrinsic": 0.35, "Bader": 1.04}, "dipole_moment_D": 0.0, "highest_filled_level_eV": -7.8, "orbital_gap_eV": 4.25, "zero_point_energy_kJ_per_mol": 7.8, "entropy_at_298_K_J_per_mol_K": 414, "strongest_harmonic_infrared_bands_[cm⁻¹,km/mol]": [[268, 124]], "atoms_Å": "Ge 0.000 0.000 0.000; I 0.597 -2.428 0.134; I 0.102 0.754 -2.386; I 1.618 1.335 1.367; I -2.318 0.341 0.883"}}, {"species": "HF", "name": "hydrogen fluoride", "formula": "HF", "smiles": "F", "spin": "singlet"}, {"species": "GeFI3", "name": "fluorotriiodogermane", "formula": "FGeI3", "spin": "singlet", "starts_relaxed": {"by the learned potential": 16, "by DFT, until clearly higher": 3}, "in_PBE0-D3(BJ)": {"bonds_to_the_centre": [{"ligand": "F", "count": 1, "distances_Å": {"Ge–F": 1.724}, "bond_order": 0.64, "relaxed_force_constant_N_per_m": 433, "ligand's_intrinsic_charge_e": -0.53}, {"ligand": "I", "count": 3, "distances_Å": {"Ge–I": 2.486}, "bond_order": 0.97, "relaxed_force_constant_N_per_m": 178, "ligand's_intrinsic_charge_e": -0.08}], "angles_degrees": {"F–Ge–I": [106], "I–Ge–I": [112]}, "centre's_charge_e": {"intrinsic": 0.77, "Bader": 1.46}, "dipole_moment_D": 1.48, "highest_filled_level_eV": -7.97, "orbital_gap_eV": 4.69, "zero_point_energy_kJ_per_mol": 12.0, "entropy_at_298_K_J_per_mol_K": 402, "strongest_harmonic_infrared_bands_[cm⁻¹,km/mol]": [[162, 13], [288, 137], [699, 78]], "atoms_Å": "Ge 0.000 0.000 0.000; F -1.644 -0.501 0.132; I 0.645 0.888 2.231; I 0.062 1.747 -1.768; I 1.302 -2.024 -0.625"}}, {"species": "HI", "name": "hydrogen iodide", "formula": "HI", "smiles": "I", "spin": "singlet"}], "run_times": ["search over shapes, conformers and spins, with the learned potential OrbMol-v2, 4 runs (2 to 5 atoms): 10 to 17 s each on 4 vCPUs (AMD EPYC, Intel Xeon).", "PBE0-D3(BJ) relaxations and vibrations, in the DFT code, 2 runs (5 atoms): 442 to 454 s each on 8 vCPUs (AMD EPYC).", "single points in four functionals, with PBE0's charges and bond orders, in the DFT code, 3 runs (5 to 7 atoms): 62 to 269 s each on 8 vCPUs (AMD EPYC).", "PBE0-D3(BJ) relaxations and vibrations, in the DFT code, 2 runs (2 atoms): 4 to 9 s each on 4 vCPUs (AMD EPYC).", "single points in four functionals, with PBE0's charges and bond orders, in the DFT code, 2 runs (2 atoms): 8 to 9 s each on 4 vCPUs (AMD EPYC).", "PBE0 single points without and with spin–orbit coupling, in the DFT code, 4 runs (2 to 5 atoms): 3 to 20 s each on 4 vCPUs (AMD EPYC).", "CCSD(T) in a triple-zeta basis, and MP2 in a quadruple-zeta one, in the DFT code, 3 runs (5 to 7 atoms): 62 to 178 s each on 16 vCPUs (AMD EPYC).", "CCSD(T) in a triple-zeta basis, and MP2 in a quadruple-zeta one, in the DFT code, 2 runs (2 atoms): 3 s each on 4 vCPUs (AMD EPYC).", "search for the saddle point, with the learned potential OrbMol-v2 (7 atoms): 53 s on 4 vCPUs (AMD EPYC).", "PBE0-D3(BJ) saddle search and vibrations, in the DFT code (7 atoms): 1,211 s on 8 vCPUs (AMD EPYC).", "PBE0 single points without and with spin–orbit coupling, in the DFT code (7 atoms): 24 s on 8 vCPUs (AMD EPYC)."]}